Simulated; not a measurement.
{"formula": "K3Sc2VSe6", "space_group": "C2/m", "property": "electric field gradients and quadrupole couplings", "method": {"name": "r²SCAN+rVV10", "program": "dft", "known_error": "In our tests on 74 crystals, none a known magnet or with a U, 83 quadrupole couplings lay typically 10% from the measured ones, but small ones can be far off, and in four salts with nearly degenerate d orbitals Fe's Mössbauer splittings were mostly 1.6 to 3 times too large."}, "notes": ["The gradients are for atoms at rest. Vzz is the tensor's principal value of largest size. A coupling is the size of eQVzz/h, for the isotope's tabulated quadrupole moment Q (Stone, IAEA, INDC(NDS)-0833, 2021). A site's number counts its element's sites in the structure's order.", "The remaining notes are on the crystal's structure and ground state.", "Without a U, the gap in r²SCAN+rVV10 of a compound with moments on an open d shell can be several times too narrow.", "r²SCAN+rVV10 can choose the wrong magnetic order, or give one to a crystal that really has none."], "caution": "The crystal's structure or ground state is in some doubt; see the notes after the results.", "structure": {"cell": {"a": 6.796, "b": 11.747, "c": 7.834, "beta": 106.77}, "sites": [["K", "2a", 0, 0, 0], ["K", "4g", 0, 0.3303, 0], ["Sc", "4h", 0, 0.1659, 0.5], ["V", "2d", 0, 0.5, 0.5], ["Se", "4i", 0.242, 0, 0.6954], ["Se", "8j", 0.2262, 0.3384, 0.6938]], "relaxed_in": "r²SCAN+rVV10", "starting_structure": "a calculated one from the Alexandria database"}, "values": {"sites": {"K1": {"Vzz_1e21_V_per_m2": -2.34, "asymmetry": 0.05, "isotope": "39K", "quadrupole_coupling_size_MHz": 3.41, "highest_NQR_line_MHz": 1.7}, "K2": {"Vzz_1e21_V_per_m2": -2.28, "asymmetry": 0.04, "isotope": "39K", "quadrupole_coupling_size_MHz": 3.32, "highest_NQR_line_MHz": 1.66}, "Sc": {"Vzz_1e21_V_per_m2": 0.3, "asymmetry": 0.07, "isotope": "45Sc", "quadrupole_coupling_size_MHz": 1.59, "highest_NQR_line_MHz": 0.34}, "V": {"Vzz_1e21_V_per_m2": 7.16, "asymmetry": 0.05, "Vzz_axis": "at 53° to its shortest bond (to Se)", "isotope": "51V", "quadrupole_coupling_size_MHz": 9.01, "highest_NQR_line_MHz": 1.93}, "Se1": {"Vzz_1e21_V_per_m2": 5.59, "asymmetry": 0.6}, "Se2": {"Vzz_1e21_V_per_m2": 5.54, "asymmetry": 0.63}}}, "ground_state": {"method": "r²SCAN+rVV10", "program": "dft", "energy_above_hull_meV_per_atom": 17, "magnetic_order": "antiferromagnetic"}, "notes_on_the_results": {"notes": ["By Löwdin's projections, V's d orbitals hold 3.55 electrons, and dxy + dx²−y² − (dxz + dyz)/2 − dz² is +0.53, with z along the axis of Vzz. These counts move charge from anions to cations, so they compare only between sites with like neighbours, and to about 0.03 electron. A positive imbalance makes Vzz more positive, but uneven p orbitals, which aren't counted, often outweigh it.", "The gradients are those of the magnetic state, whose order, uneven filling of the orbitals or slight distortion can give a site a gradient or an asymmetry that the structure's symmetry forbids. Where it makes a site's atoms differ, the largest is given. Vzz runs from +5.35 to +5.54 at Se2. An NQR line leaves out the hyperfine field of that order, which would split it.", "The remaining notes are on the crystal's structure and ground state.", "In its magnetic order, a distortion strains the crystal by up to 0.2%, which is averaged out in the structure that is given."]}, "run_times": {"this_property": ["r²SCAN+rVV10 single point with electric field gradients (24 atoms, 90 k-points, spin-polarised): 88 s on 16 vCPUs (AMD EPYC).", "r²SCAN+rVV10 single point (24 atoms, 90 k-points, spin-polarised): 4.3 min on 16 vCPUs (Intel Xeon).", "Together these used 93 vCPU-minutes."]}}